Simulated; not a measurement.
{"formula": "Zr2MnIr3", "space_group": "R-3m", "property": "relaxed structure and formation energy", "method": {"name": "r²SCAN", "program": "our DFT code", "known_error": "On magnetic metals in our tests, it missed measured formation enthalpies by 0.08 eV per atom and volumes by 2% on average. Its competing phases and elements may have used one too. Put on one zero, their energies agreed within 0.13 meV per atom in nine of ten, but about one magnetic run in fifty ended in another state."}, "notes": ["A learned potential took the relaxation's first steps, and DFT finished it. No distortion of lower symmetry was looked for, except any that an order of spins or orbitals brings, so the crystal may be unstable against one.", "The values with spin–orbit coupling rest on a further run, with no atom moved and the spins started along c. All the others leave it out. In our tests on six compounds, our DFT code and VASP differed by 0.01 eV per atom on average in the coupling's effect on the formation energy.", "The hull is built from a list of measured and predicted phases of these elements, in the same method. Most of those were relaxed by a learned potential and then loosely by DFT, which in a few left the potential's cell as it was.", "In our tests the cohesive energies of 22 transition metals missed by 0.4 eV per atom on average, and a compound carries its elements' errors in proportion.", "The states at the Fermi level are averaged over about 0.1 eV.", "The formation energy is relative to ω-Zr (lower in r²SCAN than its usual form), antiferromagnetic δ-Mn (lower in r²SCAN than its usual form) and fcc Ir.", "Our list of phases has no other structure of this formula, so none was compared.", "r²SCAN can give a metal moments that are too large, or that the real one lacks, and can choose the wrong order."], "structure": {"cell": {"a": 5.335, "c": 12.042}, "sites": [["Zr", "6c", 0, 0, 0.3726], ["Mn", "3a", 0, 0, 0], ["Ir", "9d", 0.5, 0, 0.5]], "relaxed_in": "r²SCAN", "before_relaxation": {"source": "a guess, made by putting other elements into another crystal's structure, and relaxing or resizing it with learned potentials", "space_group": "R-3m", "cell": {"a": 5.334, "c": 11.997}, "sites": [["Zr", "6c", 0, 0, 0.3734], ["Mn", "3a", 0, 0, 0], ["Ir", "9d", 0.5, 0, 0.5]]}}, "values": {"formation_energy_eV_per_atom": -0.796, "energy_above_hull_meV_per_atom": 46, "cohesive_energy_eV_per_atom": 6.79, "band_gap_eV": 0.0, "states_at_fermi_level_per_eV_per_atom": 0.82, "unenhanced_sommerfeld_coefficient_mJ_per_K2_per_mol_of_atoms": 1.94, "density_g_per_cm3": 13.66, "volume_Å3_per_atom": 16.49, "magnetic_order": "antiferromagnetic", "kind_of_order_is_decided_in_this_method": true, "net_moment_μB_per_formula_unit": 0.0, "formation_energy_with_spin_orbit_eV_per_atom": -0.807, "band_gap_with_spin_orbit_eV": 0.0, "states_at_fermi_level_with_spin_orbit_per_eV_per_atom": 0.77, "dimensions_of_bonding": 3, "is_polar": false, "nearest_neighbours_Å": {"Mn–Ir": 2.53, "Zr–Ir": 2.92}, "neighbours": {"Zr": "9 Ir (3 at 2.92 and 6 at 3.08 Å), 4 Zr (1 at 3.07 and 3 at 3.22 Å) and 3 Mn at 3.12 Å", "Mn": "6 Ir at 2.53 Å and 6 Zr at 3.12 Å [icosahedron]", "Ir": "2 Mn at 2.53 Å, 4 Ir at 2.67 Å and 6 Zr (2 at 2.92 and 4 at 3.08 Å) [icosahedron]"}, "lowest_mixture_of_other_formulas": [{"formula": "ZrMnIr2", "space_group": "P4/mmm", "share_of_atoms": 0.667, "formation_energy_eV_per_atom": -0.777, "structure_is_from": "our own calculations"}, {"formula": "ZrIr", "space_group": "Cmcm", "share_of_atoms": 0.333, "formation_energy_eV_per_atom": -0.972, "structure_is_from": "the Materials Project"}], "energy_above_that_mixture_meV_per_atom": 46}, "notes_on_the_results": {"notes": ["The relaxed crystal is itself among the listed phases, one built by analogy with a form of Zr₂FeCo₃."]}, "run_times": {"relaxation_and_ground_state": ["The learned potential PET-OMat, first guess at the structure, which DFT may not use (6 atoms): 8 s on 4 vCPUs (Intel Xeon).", "Our DFT code, r²SCAN single point, 4 runs (spin-polarised): from 8 s (6 atoms, 98 k-points) to 21 s (6 atoms, 1,024 k-points) on 4 vCPUs (AMD EPYC), summing to 56 s.", "Our DFT code, r²SCAN single point, 4 runs (12 atoms, spin-polarised): from 13 s (256 k-points, light settings) to 26 s (500 k-points) on 16 vCPUs (AMD EPYC), summing to 70 s.", "Our DFT code, r²SCAN relaxation, 3 runs (spin-polarised): from 12 s (6 atoms, 500 k-points, 6 steps) to 47 s (12 atoms, 500 k-points, 4 steps) on 16 vCPUs (AMD EPYC), summing to 72 s.", "Our DFT code, r²SCAN single point with band energies (12 atoms, 500 k-points, bands at 308 k-points, spin-polarised): 55 s on 16 vCPUs (AMD EPYC).", "Our DFT code, r²SCAN single point with density of states (12 atoms, 108 k-points, 864-point k-mesh for the density of states, spin-polarised): 24 s on 16 vCPUs (AMD EPYC).", "Our DFT code, r²SCAN+SOC single point with density of states (12 atoms, 108 k-points, 864-point k-mesh for the density of states): 5.2 min on 16 vCPUs (AMD EPYC).", "Together these used 2.4 vCPU-hours."]}}